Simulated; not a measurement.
{"formula": "Sr4BiPt4O11", "space_group": "P-1", "property": "refractive index and optical absorption", "method": {"name": "r²SCAN by independent particles, moved to HSE06's gap, without excitons, local fields, phonons or spin–orbit coupling", "program": "dft", "known_error": "We have no test on magnets, and in our tests on 54 other crystals with direct gaps over 1.2 eV, it missed the refractive index measured below the gap by 3% on average."}, "notes": ["Spin–orbit coupling, which is left out, may change the gap and this spectrum.", "The onsets share the error of HSE06's gap. In our one test on a magnet of a 4d or 5d metal HSE06's gap was about 2 eV wider than the measured one, and in 44 magnetic insulators of 3d metals it missed by 0.7 eV on average.", "The remaining notes are on the crystal's structure and ground state.", "The magnetic orders were compared without spin–orbit coupling, which is strong on Pt, and can change which is lowest.", "r²SCAN can choose the wrong magnetic order, or give one to a crystal that really has none."], "caution": "Some of these results are doubtful; see the notes after them.", "values": {"refractive_index_at_long_wavelengths": 2.81, "electronic_permittivity": 7.88, "refractive_index_at_589_nm": 2.56, "refractive_index_at_589_nm_by_polarisation": {"nearly perpendicular to the ab plane": 2.21, "at 8° from b": 2.65, "nearly perpendicular to the bc plane": 2.79}, "birefringence_at_long_wavelengths": 0.339, "birefringence_at_589_nm": 0.583, "abbe_number": null, "onset_of_direct_absorption_at_1_per_μm_eV": 0.84, "onset_above_band_gap_eV": 0.06, "onset_of_direct_absorption_at_10_per_μm_eV": 1.49, "direct_absorption_at_589_nm_per_μm": 5.0, "efficiency_of_an_ideal_solar_cell_0.5_μm_thick_by_direct_absorption_percent": 24.5}, "structure": {"cell": {"a": 5.703, "b": 9.92, "c": 10.19, "alpha": 87.89, "beta": 89.7, "gamma": 89.73}, "sites": [["Sr", "2i", 0.2483, 0.3846, 0.006], ["Sr", "2i", 0.2485, 0.0316, 0.106], ["Sr", "2i", 0.2489, 0.1222, 0.4579], ["Sr", "2i", 0.2515, 0.4744, 0.3763], ["Bi", "2i", 0.2925, 0.7457, 0.7722], ["Pt", "2i", 0.248, 0.368, 0.6788], ["Pt", "2i", 0.2494, 0.1182, 0.7762], ["Pt", "2i", 0.2506, 0.8037, 0.3978], ["Pt", "2i", 0.2518, 0.7096, 0.1487], ["O", "2i", 0.003, 0.3291, 0.5389], ["O", "2i", 0.0027, 0.5703, 0.1952], ["O", "2i", 0.0076, 0.9463, 0.3461], ["O", "2i", 0.0153, 0.1678, 0.9144], ["O", "2i", 0.2501, 0.9332, 0.8654], ["O", "2i", 0.2543, 0.6353, 0.9475], ["O", "2i", 0.3383, 0.2535, 0.2321], ["O", "2i", 0.484, 0.1663, 0.9128], ["O", "2i", 0.4957, 0.9449, 0.3493], ["O", "2i", 0.4971, 0.3299, 0.5394], ["O", "2i", 0.4958, 0.4281, 0.804]], "relaxed_in": "r²SCAN", "starting_structure": "a guess, made by putting other elements into another crystal's structure, and relaxing or resizing it with learned potentials"}, "ground_state": {"method": "r²SCAN", "program": "dft", "energy_above_hull_meV_per_atom": 2, "magnetic_order": "antiferromagnetic"}, "notes_on_the_results": {"notes": ["Every transition is moved up by 0.58 eV, which makes the least direct gap 0.78 eV, as in HSE06. That is also its band gap.", "The transition across r²SCAN's least direct gap is weak: its Kane energy 2|p|²/m is 0.01 eV, as a mean over polarisations. The first transition at that point whose mean Kane energy is 1 eV or more lies 2.39 eV higher.", "Some polarisation reaches 1 per μm at 0.78 eV, and at 0.95 eV all of them do, a spread of 0.17 eV. The first polarisation lies at 9° from b and the last at 30° from b, 28° apart.", "Up to 8 eV, the mean ε₂, smoothed by 0.1 eV, has 6 peaks, of which the lowest in energy and the most prominent are 3.3 at 1.1 eV, 4.9 at 1.6 eV, 6.7 at 3.7 eV and 5.7 at 6.4 eV.", "Light of 589 nm lies above the direct gap, so the index there is the real part of a complex one, which we haven't tested and which can change fast with the wavelength. The mean index rises by 0.1017 from 656 to 486 nm, for an Abbe number of 15.4, which doesn't count, since the crystal absorbs at or near those wavelengths.", "Sunlight (AM1.5G) offers 55.7 mA/cm² above the band gap of 0.78 eV, of which a film 500 nm thick on a mirror, with no reflection at its front, absorbs 53.5. With only the radiative loss of a perfect absorber with that gap, a film's efficiency would be 24.5%. That is as uncertain as the absorption near the edge.", "The shift exceeds the gap that it corrects, so the strength of the absorption near the edge is uncertain. Where that absorption is strong, the index is uncertain too, even at long wavelengths. In a magnet one shift for all transitions is crude, and those within an ion's own shell, which colour many such crystals, are missing. With Bi, spin–orbit coupling could lower the edge by anything from almost nothing to about 1.2 eV, and no value from this spectrum is corrected for that. If p, d or f levels of Bi and Pt form a band edge, spin–orbit coupling mixes them, which can brighten a weak or forbidden transition, though not one that parity forbids, and can shrink the spread between polarisations.", "HSE06 can hold up moments and open a false gap in a compound of a 4d or 5d metal that is really a metal, as many ruthenates and molybdates are.", "The remaining notes are on the crystal's structure and ground state.", "The ground state's band edges weren't searched for again with spin–orbit coupling, so its gap with that may be too wide.", "Without a U, the gap in r²SCAN of a compound with moments on an open d shell can be several times too narrow."]}, "run_times": {"this_property": ["HSE06 single point with band energies, 2 runs (80 atoms, 8 k-points, bands at 2 k-points, spin-polarised): 2.8 to 3.1 min each on 32 vCPUs (AMD EPYC).", "PBEsol+U single point, 6 runs (80 atoms, 4 k-points, spin-polarised): 11 to 29 s each on 16 vCPUs, summing to 1.7 min.", "PBEsol+U search for the lowest filling of the orbitals (80 atoms, 4 k-points, spin-polarised, light settings): 27 s on 16 vCPUs (AMD EPYC).", "r²SCAN single point with independent-particle optics (80 atoms, 96 k-points, 48-point k-mesh for the optics, 788 bands, k·p interpolation between the k-points, spin-polarised): 11 min on 32 vCPUs (AMD EPYC).", "r²SCAN single point with independent-particle optics (80 atoms, 96 k-points, 1 k-point for the optics, 251 empty bands, spin-polarised): 14 min on 32 vCPUs (AMD EPYC).", "Together these used 17 vCPU-hours."]}}